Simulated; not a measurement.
{"formula": "Ba3Gd2O5Br2", "space_group": "I4/mmm", "property": "Mössbauer parameters", "of": {"nucleus": "155Gd"}, "method": {"name": "r²SCAN", "program": "our DFT code", "known_error": "In our tests its isomer shifts missed 17 measured ones by 0.02 mm/s on average, of a range of 0.7."}, "notes": ["The parameters are for atoms at rest. Velocities are for the γ ray of 86.5 keV. The coupling is eQVzz, for the ground level's tabulated quadrupole moment Q of +1270 mb (Stone, IAEA, INDC(NDS)-0833, 2021).", "The isomer shift is against a source in SmPd₃, from the density at the nucleus by a straight line that is fitted to the measured shifts of 17 sites. Thirteen of those sites are in closely related silicides, and none is in an oxide. In our tests on three metals, Vzz was 0.4 to 1.6 times the measured one.", "Spin–orbit coupling is left out, which can move the gradients at and beside Gd. In our tests it moved some heavy elements' by next to nothing, and Bi's in Bi₂Se₃ by over half.", "The gradients are those of the magnetic state, whose order, uneven filling of the orbitals or slight distortion can give a site a gradient or an asymmetry that the structure's symmetry forbids.", "The remaining notes are on the crystal's structure and ground state.", "The gap in r²SCAN is typically 20 to 30% too narrow, by our tests.", "r²SCAN can choose the wrong magnetic order, or give one to a crystal that really has none."], "structure": {"cell": {"a": 4.494, "c": 25.901}, "sites": [["Ba", "2a", 0, 0, 0], ["Ba", "4e", 0, 0, 0.1564], ["Gd", "4e", 0, 0, 0.4166], ["O", "2b", 0, 0, 0.5], ["O", "8g", 0, 0.5, 0.0943], ["Br", "4e", 0, 0, 0.2944]], "relaxed_in": "r²SCAN", "starting_structure": "a calculated one, made by putting other elements into a structure from the Materials Project or the Crystallography Open Database and relaxing it with the learned potential PET-OMat"}, "values": {"sites": {"Gd": {"isomer_shift_mm_per_s": 0.4, "quadrupole_coupling_mm_per_s": 10.81, "Vzz_1e21_V_per_m2": 24.6, "asymmetry": 0, "Vzz_axis": "along c (towards a neighbouring O)"}}}, "ground_state": {"method": "r²SCAN", "program": "our DFT code", "energy_above_hull_meV_per_atom": 24, "magnetic_order": "antiferromagnetic"}, "repeats": [{"of": "a Mössbauer calculation", "report": ["Mössbauer parameters of ¹⁵⁵Gd, by VASP in r²SCAN, for the crystal at rest. Every atom is held where it was in our DFT code's calculation of the quadrupole splitting.", "Gd: quadrupole coupling eQVzz +10.38 mm/s, from Vzz = +23.6 along c (towards a neighbouring O) and η = 0.", "Vzz is in 10²¹ V/m², and the coupling is for Q = +1270 mb, which is the ground level's.", "Spin–orbit coupling is left out, which can move the gradients at and beside Gd.", "By ABINIT in r²SCAN, with every atom held where it was in our DFT code's calculation, the isomer shift of ¹⁵⁵Gd is +0.37 mm/s at Gd. ABINIT freezes the core electrons, so it has a straight-line calibration of its own, which misses 17 measured sites by 0.03 mm/s on average.", "ABINIT's shift is for our DFT code's structure, and comes from a line of its own, fitted to nearly the same measured crystals. The number of sites follows from the structure, which the repeat holds, so it isn't checked."], "run_times": {"this_calculation": ["ABINIT, r²SCAN electron densities at the nuclei with their ground state (24 atoms, 24 k-points, spin-polarised): 27 min on 16 vCPUs (AMD EPYC)."]}}], "notes_on_the_results": {"notes": ["No hyperfine field is given, since in our tests at Eu and Gd its contact part was 3 to 8 times the whole measured field."]}}